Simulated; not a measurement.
{"step": "CH2C(O)CHCCH* → CH2CCHCCH* + O*", "face": "IrAl(110)", "about": "Part of a network of reactions for the thermal atomic layer deposition of IrAl on itself. The slab was cut from the crystal at rev-vdW-DF2's lattice (a = 3.006 Å), and is 6.5 Å thick, with its lowest 50% of atoms held and Al and Ir outermost. In rev-vdW-DF2 it had the lowest surface energy, by only 1 to 3%, of 8 endings of 5 low-index faces that aren't polar, each in its smallest cell, at chemical potentials midway between those of the film's equilibria with its two neighbouring solids. In rev-vdW-DF2's tests of this slab with Cl, CO and an adatom, a finer k-mesh than the energies' moved an energy of adsorption by up to 0.04 eV (2.2%), a wider cell (where the site was the same) by 0.02 eV (1.0%), and more held layers by 0.08 eV (4.1%), where the percentages are of those energies' mean size.", "method": "Plane-wave PAW DFT in our DFT code. rev-vdW-DF2 made the structures and vibrations, from starts that learned potentials proposed, and r²SCAN+rVV10, optB88-vdW and RPBE are single points on those structures. optB88-vdW is close kin to rev-vdW-DF2, so their agreement shows little, and RPBE has no dispersion, so it binds large fragments too weakly. A star marks what is adsorbed. Each fragment is alone in its cell on a clean face, where a film that grows is crowded and rough. Energies are electronic, with no zero-point energy unless they say so. The slab is Al32Ir32, with its lowest 32 atoms held, in a cell of 1.02 nm² by 25 Å, with a dipole correction. Its k-mesh is 2×2 shifted for structures and 3×3 for energies, which are extrapolated from a Gaussian smearing of 0.2 eV. Each energy had a search for lower electronic states. rev-vdW-DF2's also tested for a magnet, and the other methods have spin only where it found one. Wavenumbers are with the slab held still, so by the reduced mass the stretch of a bond to one of its atoms is too low, by up to about half where that atom is much the lighter. Reactants and products are each at their lowest found, and apart, from runs that aren't among those timed here. Atoms count as bonded within 1.22 times the sum of their covalent radii plus 0.1 Å, and hollows of different stacking aren't told apart.", "search": "The learned potential PET-MAD began 18 scans and 40 guesses with the bonds half made, and refined the lowest, which it also tried at 24 other places. Another learned potential climbed from 32 copies of the lowest tops. DFT tried 2 of the lowest paths, and a lower one may exist. Moves between sites and conformers are taken to be faster than the step. One calculator jumped between all these structures, which is the likely cause of any warning on its trajectory's energy.", "known_errors": ["Against 15 barriers of small molecules on Ru, Rh, Ir and NiAl, derived from measurements (three are those of functionals that match molecular beams, one of them RPBE), the mean absolute error was 0.41 eV (46% of the mean size) in rev-vdW-DF2, 0.50 (55%) in r²SCAN+rVV10, 0.35 (39%) in optB88-vdW and 0.16 (18%) in RPBE. On average rev-vdW-DF2 put the 7 from the gas 0.56 eV (77%) too low, the 5 splittings on the surface 0.29 eV (31%) too low and the 3 recombinations 0.28 eV (22%) too high. In rev-vdW-DF2, 29 differences between them of over 0.2 eV (0.87 on average) were 58% off, and 86% had the right sign. So rev-vdW-DF2 missed our pass mark (0.2 eV and 25%, with differences under 50% off and 85% right in sign). RPBE met it. Trends between faces are barely tested. No measured case had a halogen, a precursor or a large ligand, or was on Mo or a silicide.", "A random 162 steps were searched again on PET-MAD alone, about three times as hard and from another seed. In rev-vdW-DF2 its top was over 0.1 eV lower (about 14% of a typical barrier) in 24, and that much higher in 11. Only 10 of the lower ones were converged saddles that lead to the products, and those were at most 0.5 eV lower.", "As a test of the program alone, VASP made r²SCAN+rVV10 single points on the same structures for 1099 steps of smaller fragments without spin. Its barriers differed from our DFT code's by a mean 0.004 eV (0.6% of their mean size), and by at most 0.03."], "outcome": "The top is a saddle that was converged on DFT's forces, with a negative curvature along its mode. DFT relaxations from its two sides gave the structures before and after it. Those could stop at 0.05 eV/Å, so either may be a shelf and no true minimum.", "top_above_the_reactants_eV": {"rev-vdW-DF2": 1.38, "r²SCAN+rVV10": 1.48, "optB88-vdW": 1.43, "RPBE": 1.47, "range": "0.10 eV, 7% of their mean size (0.10 eV without RPBE)"}, "reaction_energy_eV": {"rev-vdW-DF2": 0.29, "r²SCAN+rVV10": 0.34, "optB88-vdW": 0.21, "RPBE": 0.44, "range": "0.23 eV, 72% of their mean size (0.13 eV without RPBE)", "signs": "agree"}, "rates": {"about": "By transition-state theory, at kT/h over the highest in free energy of the top and the two sides, with no tunnelling, diffusion or count of equivalent paths. Where two fragments meet, a constant is per site, and is to be multiplied by both coverages. The adsorbate's atoms vibrate harmonically on a rigid slab, with imaginary modes and those under 50 cm⁻¹ raised to that, which understates the entropy of what is loosely bound.", "°C": [200, 300, 400], "forward": {"rev-vdW-DF2_zero_point_change_to_the_top_eV": -0.09, "rev-vdW-DF2_prefactor_over_the_top_at_300_°C_per_s": "9.2e+12", "log10_rate_constant_per_s": {"rev-vdW-DF2": [-0.9, 1.6, 3.3], "r²SCAN+rVV10": [-2.0, 0.7, 2.6], "optB88-vdW": [-1.3, 1.2, 3.0], "RPBE": [-1.8, 0.8, 2.7], "range": [1.1, 0.9, 0.7], "range_without_RPBE": [1.1, 0.9, 0.7]}}, "backward": {"rev-vdW-DF2_zero_point_change_to_the_top_eV": -0.04, "rev-vdW-DF2_prefactor_over_the_top_at_300_°C_per_s": "8.5e+12", "log10_rate_constant_per_s": {"rev-vdW-DF2": [1.6, 3.6, 5.0], "r²SCAN+rVV10": [1.1, 3.2, 4.7], "optB88-vdW": [0.4, 2.6, 4.2], "RPBE": [2.3, 4.2, 5.5], "range": [1.9, 1.6, 1.3], "range_without_RPBE": [1.2, 1.0, 0.8]}}}, "in_rev-vdW-DF2": {"apart": {"CH2C(O)CHCCH*": "C to 2 Al and 1 Ir (×2); C to 1 Ir (×2); C to 1 Al; O to 1 Al", "CH2CCHCCH*": "C to 2 Ir; C to 1 Al and 1 Ir (×2); C to 1 Al; C to 1 Ir", "O*": "O to 2 Al and 1 Ir"}, "along_the_path": {"before": {"eV_against_the_top_on_the_structures_mesh": -1.09, "parting_C6–O10_Å": 1.35, "bonded": "C to 2 Ir; C to 1 Al and 1 Ir (×2); C to 1 Al; C to 1 Ir; O to 1 Al"}, "top": {"eV_against_the_top_on_the_structures_mesh": 0.0, "parting_C6–O10_Å": 2.08, "bonded": "C to 2 Ir; C to 1 Al and 1 Ir (×2); C to 1 Ir; O to 1 Al and 1 Ir"}, "after": {"eV_against_the_top_on_the_structures_mesh": -1.07, "parting_C6–O10_Å": 3.36, "bonded": "C to 1 Al and 2 Ir; C to 1 Al and 1 Ir (×2); C to 1 Ir; O to 2 Al and 1 Ir"}}, "at_the_top": {"bonds_to_the_slab_Å": {"C1–Ir(s)": [2.11, 2.26], "C3–Ir(s)": [2.05], "C3–Al(s)": [2.3], "C6–Ir(s)": [2.1], "C6–Al(s)": [2.46], "C7–Ir(s)": [2.2], "O10–Al(s)": [1.79], "O10–Ir(s)": [2.18]}, "own_bonds_Å": {"C1–C3": 1.41, "C3–C4": 1.39, "C4–C6": 1.43, "C6–C7": 1.42}, "bader_charge_e": -1.94, "bader_charges_e": {"C1": -0.29, "C3": -0.43, "C4": -0.02, "C6": -0.19, "C7": -0.1, "O10": -1.14}, "work_function_eV": {"clean": 5.22, "with_it": 4.56}, "d_band_centre_of_the_bonded_atoms_when_clean_eV": -1.69, "largest_move_of_a_slab_atom_Å": 0.24, "wavenumbers_cm-1": "366i 152 187 231 258 320 354 395 406 434 494 531 553 565 749 757 761 929 957 1018 1029 1059 1226 1339 1416 1480 2987 3011 3019 3064", "structure_Å": "C1 0.00 0.00 1.52; H2 -0.58 0.43 2.35; C3 0.43 -1.34 1.51; C4 1.22 -2.25 2.19; H5 1.57 -2.01 3.20; C6 1.69 -3.48 1.62; C7 2.80 -4.27 2.01; H8 3.61 -3.78 2.56; H9 2.62 -5.31 2.29; O10 0.23 -4.93 1.28; Ir(s) 0.92 0.99 -0.11; Ir(s) -0.74 -1.30 -0.17; Al(s) 2.03 -1.38 -0.14; Al(s) -0.08 -3.79 -0.07; Ir(s) 2.73 -3.88 -0.15; Ir(s) 1.10 -6.25 -0.22"}}, "run_times": ["a search for a fragment's poses with the learned potential PET-MAD (74 atoms): 503 s on 16 vCPUs (Intel Xeon).", "a search for a step's saddles with the learned potential PET-MAD (74 atoms): 265 s on 16 vCPUs (AMD EPYC).", "rev-vdW-DF2 search for a saddle and its ends in our DFT code, with the learned potential PET-MAD choosing the steps (74 atoms): 397 s on 16 vCPUs (AMD EPYC).", "rev-vdW-DF2 relaxation of a slab in our DFT code (64 atoms): 18 s on 16 vCPUs (AMD EPYC).", "rev-vdW-DF2 single point on a slab in our DFT code, with a search for lower electronic states, 3 runs (64 to 74 atoms): 13 to 173 s each on 16 vCPUs (AMD EPYC).", "r²SCAN+rVV10 single point on a slab in our DFT code, with a search for lower electronic states, 2 runs (64 to 74 atoms): 79 to 167 s each on 16 vCPUs (AMD EPYC, Intel Xeon).", "optB88-vdW single point on a slab in our DFT code, with a search for lower electronic states, 2 runs (64 to 74 atoms): 30 to 56 s each on 16 vCPUs (AMD EPYC, Intel Xeon).", "RPBE single point on a slab in our DFT code, with a search for lower electronic states, 2 runs (64 to 74 atoms): 19 to 34 s each on 16 vCPUs (AMD EPYC).", "searches for saddles and their ends with a learned potential, and not DFT (74 atoms): 16 s on one shared H100.", "rev-vdW-DF2 force constants of an adsorbate by finite differences in our DFT code, 2 runs (74 atoms): 296 to 308 s each on 16 vCPUs (AMD EPYC)."]}